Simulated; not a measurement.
{"material": "amorphous SiO₂/largely crystalline HfO₂ with an oxide layer of 75% Sn and 25% Al", "family": "dipole layers between amorphous silica and largely crystalline hafnia", "design": {"dopant": "Sn", "codopant": "Al", "share": 25}, "added_cations_1e14_per_cm2": {"Al": 1.81, "Sn": 5.44}, "method": "Learned potentials made this structure. NEP89 quenched the two films, and PET-MAD relaxed them, and then, with every mass set to 25 u, melted the middle of the stack at 5000 K, held it at 3200 K for 4.5 ps, cooled it to 1400 K in 9 ps and then to 100 K, and relaxed it. r²SCAN at 500 eV (PAW, Γ point, dipole correction) then relaxed it for up to 12 steps, towards 0.12 eV/Å. Atoms tagged 0 stayed where the potentials put them, and those tagged 2 moved as one body. The undoped stacks' and crystalline oxides' values were calculated beforehand in the DFT code, with the same PAW files. A threshold shift is the vacuum step of a blank, which is the same stack with a layer of HfO₂, less this stack's.", "check_against_measurements": "This method missed its check: for six elements, differences between mean shifts were 0.32 V off, where 0.25 was allowed and predicting no change gives 0.44. That supports a large change's direction, and not its size. The other quantities are unchecked. Measured with Al alone, in other stacks: +40 mV for each 10¹⁴/cm² (Suarez-Segovia et al., IEEE Electron Device Letters), and +0.12 V for 0.56 nm of its oxide (Zheng et al., IEEE Transactions on Electron Devices, 2022). No measured shift was compared for Sn.", "limits": "There is no silicon channel, gate metal or fixed charge, and the layer was put at the interface by hand. The potentials have no explicit long-range electrostatics. PET-MAD's energies favour large dipoles more than r²SCAN's do, so it probably exaggerates differences between layers. The slab's free faces can set its gap. The melt's height is fixed by an assumed volume for each oxide, which the added thickness mostly repeats.", "note": "This is one small glass. Its step scatters from glass to glass by 0.6 to 1.2 V, depending on the layer, so only the mean of many is a prediction. A state's shares are as the DFT code divides it among the atoms, and another division would give other shares.", "zero_of_the_shifts": "The blank only adds HfO₂ to HfO₂, which should shift nothing, yet its vacuum step lies 0.26 ± 0.05 V from that of the stack with no layer, for an unknown cause. So the zero of these shifts is unsure by about that much, and those from the blank were mostly more negative than the measured ones.", "threshold_shift_of_all_cells_V": {"mean": 0.015, "standard_error": 0.067, "cells": 117, "mean_from_the_stack_with_no_layer": 0.282}, "r2SCAN": {"vacuum_step_hafnia_less_silica_eV": -2.475, "slab_gap_eV": 3.028, "highest_filled_state_shares": {"Si": 0.03, "O": 0.96, "Hf": 0.0, "Sn": 0.0, "Al": 0.0}, "lowest_empty_state_shares": {"Si": 0.02, "O": 0.58, "Hf": 0.07, "Sn": 0.31, "Al": 0.03}, "threshold_shift_V": 0.642, "largest_force_left_eV_per_angstrom": 0.085, "dopants": {"Al": {"effective_coordination_number": 4.21, "oxygen_bond_angstrom": 1.798, "share_of_its_oxygens_on_Si": 0.22, "share_of_its_oxygens_on_Hf": 0.33}, "Sn": {"effective_coordination_number": 5.01, "oxygen_bond_angstrom": 2.039, "share_of_its_oxygens_on_Si": 0.35, "share_of_its_oxygens_on_Hf": 0.42}}, "Si_O_Si_bridges": 41, "oxygens_on_one_Si": 14, "O_O_bonds": 0}, "structure_from_the_learned_potentials": {"cell_angstrom": [10.5, 10.5, 29.0], "elements": "Si O O O O Si O Si O O O O O O O O Si O O O O Si Si O Si Si Si Si O O O O O O O O O Si O O O Si Si O O O Si O Si Si Si Si O O Si O O O O O O O Si Si O O Si Si O Si O O Hf O O O Hf O O Hf O Hf Hf Hf O O O Hf Hf Hf O O O O O O O O O O O Hf O Hf Hf O O O Hf Hf O Hf O Hf O O O O O Hf Hf O O O O O Hf O O O O Hf Hf O Hf O O O O O O O Hf Hf O Sn O O O Sn Sn O O Al O O O Al Sn Sn O O Sn O O O O", "tags": "11111001100110100000000001110111011111111100100110011011011010110000000121211111112121121212121212212222112111111121222221222111221221112222122211111111111111111111111", "positions_angstrom": [[1.609, 9.95, 11.49], [6.318, 4.36, 11.596], [7.3, 5.317, 16.201], [2.779, 7.621, 14.691], [2.63, 8.662, 11.373], [8.188, 0.898, 6.715], [1.486, 5.811, 5.066], [3.848, 9.741, 11.752], [10.28, 6.83, 11.547], [5.612, 6.841, 7.062], [10.018, 4.666, 8.325], [8.263, 3.548, 9.994], [7.963, 2.564, 13.282], [2.063, 1.444, 7.686], [8.799, 8.774, 10.28], [3.98, 1.221, 5.737], [5.26, 0.381, 6.308], [0.76, 6.857, 7.381], [5.217, 0.581, 7.908], [10.128, 4.132, 5.819], [8.543, 2.496, 7.041], [6.962, 6.324, 7.861], [1.515, 7.2, 5.975], [6.756, 0.891, 5.903], [4.861, 9.972, 9.017], [10.385, 10.112, 13.913], [9.731, 2.836, 10.323], [8.317, 1.207, 12.484], [9.312, 0.175, 5.74], [1.962, 5.533, 12.213], [8.009, 6.198, 10.822], [0.876, 9.748, 19.934], [3.102, 7.544, 6.189], [0.291, 9.847, 12.373], [5.636, 3.923, 14.288], [2.74, 0.329, 12.347], [6.282, 9.379, 9.581], [8.334, 5.672, 14.991], [1.33, 10.438, 9.984], [10.464, 1.931, 9.126], [6.462, 5.356, 9.082], [6.058, 4.983, 13.073], [1.259, 4.335, 5.779], [4.125, 8.691, 8.324], [1.421, 5.803, 9.684], [7.865, 5.227, 6.995], [2.407, 1.551, 6.056], [8.04, 8.082, 12.686], [0.77, 5.551, 11.168], [0.943, 5.465, 8.202], [9.067, 4.085, 7.074], [7.776, 9.135, 9.051], [7.493, 5.552, 13.614], [0.387, 9.993, 7.605], [8.791, 7.505, 11.36], [9.672, 4.719, 15.008], [1.448, 0.438, 5.36], [9.427, 1.634, 11.41], [4.379, 5.802, 15.832], [7.754, 7.709, 8.294], [0.08, 4.045, 11.034], [8.077, 10.421, 8.06], [7.295, 4.824, 10.379], [0.635, 4.567, 15.748], [0.643, 8.482, 5.422], [5.111, 9.277, 5.983], [0.287, 9.986, 5.982], [4.492, 8.036, 6.867], [2.027, 2.975, 5.322], [0.948, 0.635, 8.606], [1.867, 4.512, 7.282], [1.923, 4.492, 14.788], [8.489, 9.682, 22.396], [5.884, 4.904, 18.092], [4.608, 9.676, 23.882], [6.102, 6.219, 20.112], [2.422, 9.782, 18.413], [8.854, 2.663, 20.384], [1.186, 8.137, 17.996], [2.105, 6.115, 18.486], [8.784, 0.07, 13.7], [5.023, 7.916, 19.749], [0.654, 0.921, 23.493], [10.22, 7.917, 16.404], [7.374, 0.934, 22.112], [8.768, 1.194, 18.366], [3.801, 9.71, 16.627], [5.906, 0.928, 23.506], [7.497, 6.121, 18.573], [3.246, 6.166, 22.402], [6.072, 9.765, 19.876], [1.799, 9.668, 23.92], [3.516, 6.162, 20.196], [4.608, 6.17, 23.883], [3.372, 4.392, 18.236], [1.801, 6.166, 23.92], [0.984, 4.42, 18.634], [7.054, 6.182, 23.934], [1.803, 2.667, 23.919], [0.86, 6.387, 20.02], [4.658, 4.426, 21.918], [0.656, 7.919, 23.497], [4.654, 0.924, 21.921], [0.655, 4.419, 23.496], [2.165, 2.738, 18.598], [0.646, 3.113, 16.568], [4.611, 2.678, 23.875], [6.329, 0.402, 17.521], [10.097, 1.322, 16.481], [10.27, 8.007, 19.807], [0.818, 5.989, 16.633], [4.926, 0.932, 19.802], [6.509, 7.938, 18.191], [9.948, 4.337, 19.877], [9.901, 0.933, 21.909], [0.863, 2.505, 20.089], [9.906, 7.927, 21.913], [4.658, 7.918, 21.924], [9.858, 9.682, 23.867], [5.905, 4.428, 23.508], [8.492, 6.182, 22.402], [8.33, 2.266, 16.128], [7.376, 7.93, 22.116], [7.054, 2.68, 23.928], [7.051, 9.68, 23.925], [8.519, 4.276, 18.385], [4.772, 4.507, 19.745], [8.791, 9.621, 20.108], [2.128, 0.919, 22.105], [9.86, 6.177, 23.875], [6.048, 2.591, 19.498], [8.49, 2.683, 22.397], [3.244, 9.67, 22.403], [3.505, 1.083, 18.387], [10.135, 0.946, 19.864], [8.769, 6.106, 20.257], [9.903, 4.43, 21.912], [2.132, 7.917, 22.112], [7.376, 4.435, 22.117], [2.128, 4.418, 22.106], [0.998, 0.884, 17.987], [9.862, 2.678, 23.869], [5.907, 7.926, 23.51], [3.244, 2.67, 22.398], [9.077, 7.542, 18.194], [7.708, 9.628, 18.327], [0.276, 8.848, 14.789], [3.736, 7.601, 18.087], [3.555, 2.757, 20.266], [6.732, 9.417, 13.36], [2.986, 5.86, 13.83], [5.961, 0.595, 14.647], [4.205, 0.014, 10.354], [5.415, 10.294, 16.124], [7.025, 0.388, 12.005], [8.794, 7.153, 15.342], [5.848, 2.893, 16.563], [5.626, 4.679, 16.299], [4.215, 7.772, 16.011], [7.358, 2.641, 17.964], [5.927, 8.72, 15.331], [4.794, 5.973, 13.024], [6.789, 2.369, 14.811], [0.412, 0.885, 14.766], [9.26, 9.76, 16.881], [4.955, 9.059, 12.642], [3.541, 9.57, 20.104]]}, "structure_after_r2SCAN": {"cell_angstrom": [10.5, 10.5, 29.0], "elements": "Si O O O O Si O Si O O O O O O O O Si O O O O Si Si O Si Si Si Si O O O O O O O O O Si O O O Si Si O O O Si O Si Si Si Si O O Si O O O O O O O Si Si O O Si Si O Si O O Hf O O O Hf O O Hf O Hf Hf Hf O O O Hf Hf Hf O O O O O O O O O O O Hf O Hf Hf O O O Hf Hf O Hf O Hf O O O O O Hf Hf O O O O O Hf O O O O Hf Hf O Hf O O O O O O O Hf Hf O Sn O O O Sn Sn O O Al O O O Al Sn Sn O O Sn O O O O", "tags": "11111001100110100000000001110111011111111100100110011011011010110000000121211111112121121212121212212222112111111121222221222111221221112222122211111111111111111111111", "positions_angstrom": [[1.615, 9.912, 11.457], [6.358, 4.345, 11.58], [7.442, 5.267, 16.143], [2.851, 7.592, 14.685], [2.659, 8.642, 11.356], [8.188, 0.898, 6.715], [1.486, 5.811, 5.066], [3.85, 9.744, 11.748], [10.308, 6.835, 11.541], [5.612, 6.841, 7.062], [10.018, 4.666, 8.325], [8.299, 3.535, 9.998], [8.031, 2.561, 13.236], [2.063, 1.444, 7.686], [8.806, 8.775, 10.268], [3.98, 1.221, 5.737], [5.26, 0.381, 6.308], [0.76, 6.857, 7.381], [5.217, 0.581, 7.908], [10.128, 4.132, 5.819], [8.543, 2.496, 7.041], [6.962, 6.324, 7.861], [1.515, 7.2, 5.975], [6.756, 0.891, 5.903], [4.861, 9.972, 9.017], [10.424, 10.099, 13.842], [9.776, 2.844, 10.316], [8.371, 1.202, 12.439], [9.312, 0.175, 5.74], [1.988, 5.562, 12.221], [8.049, 6.182, 10.8], [1.023, 9.698, 19.875], [3.102, 7.544, 6.189], [0.277, 9.774, 12.308], [5.73, 3.932, 14.281], [2.711, 0.303, 12.334], [6.282, 9.373, 9.584], [8.471, 5.615, 14.925], [1.351, 10.42, 9.964], [10.483, 1.936, 9.12], [6.476, 5.35, 9.084], [6.143, 4.978, 13.049], [1.259, 4.335, 5.779], [4.125, 8.691, 8.324], [1.44, 5.796, 9.681], [7.865, 5.227, 6.995], [2.407, 1.551, 6.056], [8.048, 8.057, 12.66], [0.8, 5.56, 11.162], [0.943, 5.465, 8.202], [9.067, 4.085, 7.074], [7.773, 9.136, 9.042], [7.603, 5.507, 13.565], [0.387, 9.993, 7.605], [8.818, 7.5, 11.33], [9.806, 4.657, 14.928], [1.448, 0.438, 5.36], [9.504, 1.63, 11.401], [4.506, 5.805, 15.796], [7.754, 7.709, 8.294], [0.115, 4.05, 11.045], [8.077, 10.421, 8.06], [7.33, 4.814, 10.358], [0.763, 4.517, 15.676], [0.643, 8.482, 5.422], [5.111, 9.277, 5.983], [0.287, 9.986, 5.982], [4.492, 8.036, 6.867], [2.027, 2.975, 5.322], [0.948, 0.635, 8.606], [1.867, 4.512, 7.282], [2.079, 4.442, 14.754], [8.651, 9.633, 22.32], [5.987, 4.912, 18.019], [4.77, 9.626, 23.806], [6.247, 6.184, 20.05], [2.558, 9.732, 18.363], [9.0, 2.611, 20.309], [1.309, 8.09, 17.932], [2.24, 6.069, 18.416], [8.818, 0.055, 13.667], [5.166, 7.873, 19.68], [0.816, 0.872, 23.417], [10.355, 7.873, 16.33], [7.536, 0.884, 22.037], [8.9, 1.156, 18.301], [3.924, 9.687, 16.57], [6.068, 0.879, 23.431], [7.627, 6.082, 18.501], [3.408, 6.117, 22.326], [6.222, 9.731, 19.805], [1.961, 9.619, 23.844], [3.66, 6.112, 20.119], [4.77, 6.121, 23.808], [3.502, 4.337, 18.157], [1.963, 6.117, 23.845], [1.117, 4.379, 18.574], [7.216, 6.133, 23.858], [1.966, 2.618, 23.844], [1.007, 6.349, 19.952], [4.82, 4.377, 21.843], [0.819, 7.87, 23.422], [4.817, 0.874, 21.845], [0.818, 4.37, 23.42], [2.293, 2.69, 18.511], [0.771, 3.068, 16.505], [4.774, 2.629, 23.8], [6.459, 0.38, 17.468], [10.22, 1.286, 16.398], [10.408, 7.956, 19.726], [0.931, 5.93, 16.57], [5.066, 0.896, 19.729], [6.637, 7.906, 18.117], [10.081, 4.29, 19.802], [10.063, 0.884, 21.833], [1.004, 2.452, 20.004], [10.068, 7.878, 21.838], [4.821, 7.869, 21.848], [10.021, 9.633, 23.791], [6.067, 4.379, 23.433], [8.654, 6.133, 22.326], [8.449, 2.22, 16.061], [7.539, 7.881, 22.04], [7.216, 2.63, 23.853], [7.213, 9.63, 23.85], [8.638, 4.229, 18.324], [4.906, 4.46, 19.664], [8.934, 9.573, 20.034], [2.29, 0.869, 22.029], [10.022, 6.127, 23.799], [6.186, 2.56, 19.425], [8.652, 2.634, 22.322], [3.406, 9.62, 22.327], [3.63, 1.029, 18.33], [10.283, 0.894, 19.785], [8.918, 6.067, 20.178], [10.065, 4.381, 21.837], [2.294, 7.868, 22.036], [7.538, 4.386, 22.042], [2.29, 4.369, 22.031], [1.121, 0.828, 17.905], [10.024, 2.629, 23.793], [6.069, 7.877, 23.435], [3.406, 2.621, 22.322], [9.204, 7.494, 18.113], [7.838, 9.589, 18.255], [0.37, 8.871, 14.748], [3.856, 7.591, 18.037], [3.697, 2.71, 20.191], [6.777, 9.426, 13.3], [3.081, 5.851, 13.791], [6.026, 0.608, 14.604], [4.224, 0.021, 10.364], [5.53, 10.282, 16.075], [7.076, 0.394, 11.953], [8.955, 7.089, 15.265], [5.982, 2.881, 16.531], [5.749, 4.663, 16.232], [4.338, 7.762, 15.953], [7.5, 2.59, 17.896], [6.05, 8.716, 15.28], [4.894, 5.993, 13.013], [6.885, 2.361, 14.772], [0.466, 0.896, 14.65], [9.357, 9.716, 16.819], [4.962, 9.099, 12.667], [3.694, 9.533, 20.045]]}, "run_times": ["melt and quench of 2 cells with the learned potential PET-MAD, 64 runs (167 atoms): 3,048 to 6,376 s each on 4 vCPUs (AMD EPYC, Intel Xeon).", "r²SCAN relaxation, 128 runs (167 atoms): 121 to 1,069 s each on 16 vCPUs (AMD EPYC, Intel Xeon).", "HSE06 single point, 2 runs (167 atoms): 649 to 962 s each on 16 vCPUs (Intel Xeon)."]}